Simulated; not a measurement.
{"formula": "Cs2KBr3", "space_group": "P-3m1", "property": "band gap", "method": {"name": "HSE06, without phonons or spin–orbit coupling, but for the values that name the coupling", "program": "dft"}, "notes": ["The change that spin–orbit coupling makes to the gap is from HSE06 made self-consistent with it."], "structure": {"cell": {"a": 4.906, "c": 12.289}, "sites": [["Cs", "2d", "1/3", "2/3", 0.3213], ["K", "1a", 0, 0, 0], ["Br", "1b", 0, 0, 0.5], ["Br", "2d", "1/3", "2/3", 0.8578]], "relaxed_in": "r²SCAN+rVV10", "starting_structure": "a calculated one from the Open Quantum Materials Database"}, "values": {"band_gap_eV": 5.52, "gap_type": "direct", "valence_top_at": "Γ", "conduction_bottom_at": "Γ", "least_direct_gap_eV": 5.52, "band_gap_with_spin_orbit_eV": 5.35, "least_direct_gap_with_spin_orbit_eV": 5.35}, "ground_state": {"method": "r²SCAN+rVV10", "program": "dft", "energy_above_hull_meV_per_atom": 37, "band_gap_eV": 4.84, "magnetic_order": "none"}, "notes_on_the_results": {"on_the_method": {"known_error": "In our tests on ten ionic halides to which it gave 4 to 6 eV, HSE06 was 1.1 to 2.6 eV narrower than the measured band gap."}}, "run_times": {"this_property": ["HSE06 single point with band energies (6 atoms, 36 k-points, bands at 3 k-points): 14 s on 16 vCPUs (Intel Xeon).", "r²SCAN+SOC single point with band energies (6 atoms, 36 k-points, with a search for the band edges over many further k-points): 6 s on 16 vCPUs (Intel Xeon).", "HSE06+SOC single point (6 atoms, 36 k-points): 42 s on 16 vCPUs (Intel Xeon).", "r²SCAN single point, 2 runs (6 atoms): 4 s (50 k-points) and 9 s (144 k-points) on 4 vCPUs (Intel Xeon).", "r²SCAN single point with band energies, 2 runs (6 atoms, 50 k-points): 5 s (bands at 3 k-points) and 14 s (bands at 51 k-points) on 4 vCPUs (Intel Xeon).", "Together these used 19 vCPU-minutes."]}}